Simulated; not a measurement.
{"title": "A matched pair for the selective deposition of Al₂O₃: Al(iBu)₃, with aniline as the inhibitor, on W(110) and on SiO₂", "precursor": "Al(iBu)₃ [triisobutylaluminium]", "inhibitor": "aniline", "co-reactant": "H₂O [water]", "series": ["Selective deposition: Al(iBu)₃ [triisobutylaluminium], after aniline, on two surfaces. The first is each member in turn, and the second is amorphous SiO₂ with 4.1 OH per nm²", "Selective deposition: each precursor, after aniline, on two surfaces. The first is bare W(110), and the second is amorphous SiO₂ with 4.1 OH per nm²"], "method": "Plane-wave PAW DFT, on periodic slabs. Learned potentials quenched any glass and proposed the poses and paths, and r²SCAN+rVV10 refined the lowest, so it gives the structures, bond lengths and charges. The other functionals' energies are single points on those structures, with hybrids only where the slab has a gap. A lower pose or path may exist, and only a few sorts of first reaction were searched. On a layer those were up to three sorts at what is left of the surface, and one attack on the inhibitor.", "known_errors": "Such calculations failed our test of whether they predict a measured selectivity. A kinetic rule, which we fixed beforehand, turned their energies into a call of growth on one surface, on the other, or with no selectivity. It was right for 22 of 50 published cases (44%), where always saying “no selectivity” is right for 25. Of the 25 selective cases it got 6 and had 3 backwards, and it called 9 of the other 25 selective. Where all the functionals agreed it was right for 19 of 38. On 24 further cases it got 11, as does that same guess. This tests the slabs, the energies and that rule together, and says nothing of any one energy's accuracy. The simpler comparisons of rates that are given here weren't tested themselves, and neither they nor the methods' agreement should be read as a forecast of whether or where a film grows. Each surface is one small, ideal patch, which is taken to stay as it is. A rate is that of the most reactive site that was found, however scarce, so a face with few such sites can seem as reactive as one with many. Steps, grain boundaries, dirt, later reactions, the precursor's decomposition in the gas and the growth of nuclei are left out, so a ratio of first steps' rates isn't a film's selectivity. This method's transition states missed our check against measurements: r²SCAN+rVV10 put 18 of 19, mostly of small molecules on silicon and metals, lower against the gas than experiments do, and was off by 0.38 eV on average (76% of their mean size, or 3.7 decades in a rate at 250 °C), and rev-vdW-DF2 by 0.30 eV (59%). A second check judged r²SCAN+rVV10's mean errors by pass marks that we fixed beforehand. Its measurements are mostly of small molecules, and its desorptions mostly of weakly bound ones, near 200 K. The 55 free-energy barriers to desorption from metals were 22% off, mostly too high, which passes, but is no better than guessing one value for all (rev-vdW-DF2 was 30% off, mostly too low, and misses). Without Au and Ag r²SCAN+rVV10's error is 32%, which would miss. The 31 on bare oxides and graphite were 18% off, which passes (rev-vdW-DF2 was 29% off, and misses). The 20 prefactors of desorption were 1.5 decades off, mostly too high, which only just passes, but is no better than guessing one value for all. The 16 free-energy barriers to a first reaction on metals were 26% off, mostly too low, which misses (rev-vdW-DF2 was 26% off, mostly too low, and misses). The 14 free-energy barriers to a layer's decomposition on metals were 51% off, mostly too high, which misses, and is no better than guessing one value for all (rev-vdW-DF2 was 50% off, and misses). The worst was four times too high, in a perfect layer that left its fragments no free site, and 3 more layers gave no value. The 10 chances that a precursor reacts at a collision were 4.2 decades off, too high in 8, which misses, and is no better than guessing one value for all (rev-vdW-DF2 was 4.0 decades off, too high in 8, and misses). About half of those references are our estimates from the dose that saturates a face, whereas the calculation is for its best site. The 12 chances that H₂ or CH₄ reacts at a collision with a metal were 1.6 decades off, too high in 12, which passes (rev-vdW-DF2 was 1.0 decades off, too high in 10, and passes). The 43 full layers' densities were 27% off, which misses. On metals the outcome was right for 42 of 43 molecules that react on heating, and 18 of 27 that leave whole, which misses. Another 5 of its slowest cases hadn't ended. No rate was checked for a precursor of Mo, Ru or Hf, on a native oxide, or for any precursor on a layer. The SiO₂ slab isn't in its lowest form. The values here count from the slab as it was prepared, unless they say otherwise.", "definitions": "Energies are electronic ones, in eV, with no zero-point term. A binding energy, a top and a reaction energy count from the surface and the molecule apart, and are negative where they lie lower. A reaction's top is its highest saddle, or what stands in for one, and its products may lie higher still. Its barrier is that top above the whole molecule's bound state, as it's given. No barrier was searched between that state and the gas or a path's start, so the desorption barrier is taken as the binding's size. A reaction's values are those of the site where its path was followed, and its product may lie lower at another. A table of the fastest reaction's rates takes each method's own fastest at each temperature. But on a layer each reaction's way in from the gas was followed too, and gives the top where it's the harder step. A layer's loss counts from the intact layer, with any co-reactant apart. It's that of one of the better-held molecules, so a weaker one may go sooner, and the last ones later. A method that has no value for it is given r²SCAN+rVV10's in the fates. Those and the uptakes are a freshly dosed layer's, before any co-reactant. A star marks what is bound to the surface, and ·H a molecule or ligand that has taken up a hydrogen.", "rates": {"about": "Rates are by transition-state theory, from each named method's energies on r²SCAN+rVV10's structures, with a value for each temperature. The spread is the range of the methods' logarithms. rev-vdW-DF2 and optB88-vdW are close kin, so their agreement shows little. Gases are ideal, with their translation, rigid rotation, symmetry number and spin. Calculated vibrations are r²SCAN+rVV10's harmonic ones, of the whole molecule and of the surface's light atoms that it engages. A small imaginary one counts as real, and any under 50 cm⁻¹ is raised to that. Estimated vibrations come from a rule of ours, which turns a gas's rigid motions into soft vibrations and is fitted to calculated ones, so their prefactors are only typical ones. On 919 calculated states, most of them outside that fit, it misses the free energy's thermal part by 12% on average (about 13-fold in a rate at 280 °C), and by far more with bulky ligands, so it's shifted to match a like calculated state where there is one. For a bulky precursor that is bonded or reacting on an insulator's layer, that shift instead comes from fits of ours to how tightly its structure is held, made on about 4,000 calculated states. With each face left out in turn, they miss those states' thermal part by 5% on average (about threefold in a rate at 250 °C). They're less sure in the most crowded states, and at a top that is no saddle. On a conductor's layer the same fits are used, and are less sure, since they were made on insulators. They're corrected there by half of their mean miss on the clean face, for that precursor or else for others. Every site is taken to cover 0.2 nm², to match the calculated one, to ignore its neighbours and to trap each molecule that strikes it while it's empty. Desorption follows from that by detailed balance. “At once” marks a constant over kT/h, about 10¹³ s⁻¹, where this theory fails and no spread is given. A reaction's rate is how fast an unreacted site is converted for good, if that were its only reaction. A product can fall back until its by-product leaves, or until a further step uses it up, which is assumed to take a second. Only the time that a site spends unreacted is counted, so a rate can exceed that step's. A layer's group that leaves as a molecule counts as lost only once it's in the gas. An H atom that splits off an arriving molecule on a metal is assumed not to return. The rate includes the wait for a molecule, so it can't exceed the collisions, and methods that all reach that limit may still differ on the barrier. Tunnelling, other conformers and a weakly bound molecule's free gliding are left out, so the spread isn't the whole error. These are single steps on an ideal face, and not rates of growth.", "celsius": [150, 250, 350], "pressures_Pa": {"precursor": 10, "inhibitor": 100, "co-reactant": 100}}, "surfaces": {"W(110)": {"is": "bare W(110)", "work_function_eV": {"r²SCAN+rVV10": 4.99}}, "SiO₂": {"is": "amorphous SiO₂ with 4.1 OH per nm²", "note": "This is one patch of 1.5 nm² of one glass, whose sites differ from each other and from other patches'. It has strained small rings, and hollows about 5 Å deep.", "slab's_band_edges_from_the_vacuum_eV": {"r²SCAN+rVV10": {"highest_filled": -8.15, "lowest_empty": -1.93}, "HSE06-D3(BJ)": {"highest_filled": -9.09, "lowest_empty": -1.75}}}}, "precursor_on_the_clean_surfaces": {"W(110)": {"cell": "1.48 nm², 84 atoms before the gas, 3×3 k-points and 510 eV", "whole_molecule": {"held_by": "3 bonds between its Al and the face's W and 3 bonds between its C and the face's W", "shortest_distances_Å": {"its Al to the face's W": 2.71, "its C to the face's W": 2.57}, "its_most_stretched_bond": "C–H, by 5%", "bader_charge_of_the_bound_molecule_e": -0.1, "binding_energy_eV": {"r²SCAN+rVV10": -3.1, "rev-vdW-DF2": -2.59, "optB88-vdW": -2.54, "spread": "0.56 eV (18%)"}, "vibrations": "calculated", "desorption": {"log10_prefactor_per_second_at_250_C": 21.2, "log10_rate_constant_per_second": {"r²SCAN+rVV10": [-16.5, -9.2, -4.4], "rev-vdW-DF2": [-10.4, -4.4, -0.3], "optB88-vdW": [-9.8, -3.8, 0.2], "spread": [6.7, 5.4, 4.6]}}}, "fastest_reaction_by_r²SCAN+rVV10_at_250_C": {"equation": "Al(iBu)₃ → C₁₂H₂₆Al* + H*, by C–H scission", "doubts": ["Some of these results are doubtful; see the notes after them."], "sort": "scission of one of its C–H bonds", "lengths_at_its_top_Å": {"C–H, parting": 1.62}, "vibrations": "calculated and estimated", "log10_prefactor_per_second_at_250_C": 13.5, "notes_on_the_results": {"doubts": ["Its reaction energy is that of a lower form of the product, to which no way was calculated."]}}, "other_reactions": [{"equation": "Al(iBu)₃ → Al(iBu)₂* + iBu*"}]}, "SiO₂": {"cell": "1.45 nm², 101 atoms before the gas, 1×1 k-points and 540 eV", "whole_molecule": {"held_by": "1 bond between its Al and the face's O", "shortest_distances_Å": {"its Al to the face's O": 1.99}, "bader_charge_of_the_bound_molecule_e": 0.05, "binding_energy_eV": {"r²SCAN+rVV10": -1.5, "rev-vdW-DF2": -1.31, "optB88-vdW": -1.67, "HSE06-D3(BJ)": -1.55, "ωB97M-V": -1.51, "spread": "0.36 eV (24%)"}, "vibrations": "calculated", "desorption": {"log10_prefactor_per_second_at_250_C": 19.5, "log10_rate_constant_per_second": {"r²SCAN+rVV10": [2.7, 5.9, 8.1], "rev-vdW-DF2": [4.9, 7.7, 9.6], "optB88-vdW": [0.6, 4.2, 6.7], "HSE06-D3(BJ)": [2.0, 5.4, 7.6], "ωB97M-V": [2.5, 5.8, 7.9], "spread": [4.3, 3.5, 2.9]}}}, "fastest_reaction_by_r²SCAN+rVV10_at_250_C": {"equation": "O–H* + Al(iBu)₃ → O–Al(iBu)₂* + isobutane", "sort": "exchange of its iBu with the face's O–H", "lengths_at_its_top_Å": {"O–H, parting": 1.12, "Al–C, parting": 2.11, "H–C, forming": 1.51, "Al–O, forming": 1.93}, "reaction_energy_with_the_by_product_in_the_gas_eV": {"r²SCAN+rVV10": -2.65, "rev-vdW-DF2": -2.52, "optB88-vdW": -2.78, "HSE06-D3(BJ)": -2.7, "ωB97M-V": -2.64, "spread": "0.26 eV (10%)"}, "the_same_with_the_product_settled_to_a_lower_form_which_the_rates_do_not_use_eV": {"r²SCAN+rVV10": -2.78, "rev-vdW-DF2": -2.63, "optB88-vdW": -2.92, "HSE06-D3(BJ)": -2.82, "ωB97M-V": -2.76, "spread": "0.29 eV (10%)"}, "desorption_barrier_of_the_by_product_eV": {"r²SCAN+rVV10": 0.32, "rev-vdW-DF2": 0.31, "optB88-vdW": 0.43, "HSE06-D3(BJ)": 0.36, "ωB97M-V": 0.34, "spread": "0.12 eV (38%)"}, "vibrations": "calculated", "log10_prefactor_per_second_at_250_C": 11.7}, "other_reactions": [{"equation": "Al(iBu)₃ → AlC₈H₁₈* + C₄H₉*", "doubts": ["Some of these results are doubtful; see the notes after them."], "notes_on_the_results": {"doubts": ["Its reaction energy is that of a lower form of the product, to which no way was calculated."]}}]}}, "inhibitor_on_the_clean_surfaces": {"W(110)": {"cell": "1.13 nm², 64 atoms before the gas, 3×3 k-points and 510 eV", "whole_molecule": {"held_by": "10 bonds between its C and the face's W and 1 bond between its N and the face's W", "shortest_distances_Å": {"its C to the face's W": 2.19, "its N to the face's W": 2.28}, "its_most_stretched_bond": "C–C, by 6%", "bader_charge_of_the_bound_molecule_e": -1.12, "binding_energy_eV": {"r²SCAN+rVV10": -3.68, "rev-vdW-DF2": -3.2, "optB88-vdW": -2.91, "spread": "0.77 eV (21%)"}, "vibrations": "calculated", "desorption": {"log10_prefactor_per_second_at_250_C": 19.5, "log10_rate_constant_per_second": {"r²SCAN+rVV10": [-24.6, -16.1, -10.4], "rev-vdW-DF2": [-18.8, -11.5, -6.5], "optB88-vdW": [-15.3, -8.7, -4.2], "spread": [9.3, 7.4, 6.2]}}}, "fastest_reaction_by_r²SCAN+rVV10_at_250_C": {"equation": "aniline → NHPh* + H*, by N–H scission", "doubts": ["Some of these results are doubtful; see the notes after them."], "sort": "scission of its N–H bond", "lengths_at_its_top_Å": {"N–H, parting": 1.38}, "bader_charge_of_the_gas's_atoms_at_its_end_e": -1.82, "reaction_energy_eV": {"r²SCAN+rVV10": -3.94, "rev-vdW-DF2": -3.4, "optB88-vdW": -3.14, "spread": "0.80 eV (20%)"}, "vibrations": "calculated", "log10_prefactor_per_second_at_250_C": 13.5, "notes_on_the_results": {"doubts": ["By r²SCAN+rVV10 at 250 °C its H could return within a second, so its rate holds only if that H is carried off.", "Its reaction energy is that of a lower form of the product, to which no way was calculated."]}}, "other_reactions": [{"equation": "aniline → C₆H₆N* + H*, by C–H scission", "r²SCAN+rVV10": {"reaction_energy_eV": -3.82}}]}, "SiO₂": {"cell": "1.45 nm², 101 atoms before the gas, 1×1 k-points and 540 eV", "whole_molecule": {"held_by": "1 hydrogen bond between its N and the face's H", "shortest_distances_Å": {"its N to the face's H": 1.73}, "bader_charge_of_the_bound_molecule_e": 0.11, "binding_energy_eV": {"r²SCAN+rVV10": -1.13, "rev-vdW-DF2": -1.03, "optB88-vdW": -1.3, "HSE06-D3(BJ)": -1.16, "ωB97M-V": -1.17, "spread": "0.27 eV (24%)"}, "vibrations": "calculated", "desorption": {"log10_prefactor_per_second_at_250_C": 17.4, "log10_rate_constant_per_second": {"r²SCAN+rVV10": [5.1, 7.5, 9.0], "rev-vdW-DF2": [6.3, 8.5, 9.9], "optB88-vdW": [3.1, 5.8, 7.7], "HSE06-D3(BJ)": [4.7, 7.2, 8.8], "ωB97M-V": [4.7, 7.1, 8.7], "spread": [3.2, 2.7, 2.2]}}}, "fastest_reaction_by_r²SCAN+rVV10_at_250_C": {"equation": "OH* + aniline → NHPh* + H₂O", "doubts": ["Some of these results are doubtful; see the notes after them."], "sort": "condensation of its N–H with the face's O–H group", "lengths_at_its_top_Å": {"N–H, parting": 1.34, "O–H, parting": 1.34, "Si–N, forming": 1.85, "H–O, forming": 1.18}, "desorption_barrier_of_the_by_product_eV": {"r²SCAN+rVV10": 0.5, "rev-vdW-DF2": 0.38, "optB88-vdW": 0.46, "HSE06-D3(BJ)": 0.39, "ωB97M-V": 0.47, "spread": "0.12 eV (24%)"}, "vibrations": "calculated", "log10_prefactor_per_second_at_250_C": 11.8, "notes_on_the_results": {"doubts": ["An approximate top stands in for its transition state, so its rate is rough.", "Its top is a saddle that a separate search of ours found, and wasn't converged again here."]}}, "other_reactions": [{"equation": "aniline → NHPh* + H*, by N–H scission, opening one of the face's Si–O bonds", "r²SCAN+rVV10": {"reaction_energy_eV": -0.46}, "notes_on_the_results": {"doubts": ["At 250 °C its product mostly falls back."]}}]}}, "inhibitor_layers": {"W(110)": {"form": "a layer of C₆H₆N from aniline, held by N–W and C–W bonds (aniline → C₆H₆N* + ½ H₂)", "molecules_in_the_cell": 4, "molecules_per_nm2": 2.7, "height_Å": 3.5, "bonds_to_the_face": {"N–W": {"for_each_molecule": 2.0, "mean_Å": 2.21}, "C–W": {"for_each_molecule": 6.0, "mean_Å": 2.4}}, "share_of_the_face_hidden_from_above": 0.9, "widest_opening_from_above_Å": 1.9, "widest_opening_with_one_missing_Å": 4.2, "energy_of_adding_the_first_eV": {"r²SCAN+rVV10": -3.16, "rev-vdW-DF2": -2.84, "optB88-vdW": -2.62, "spread": "0.54 eV (17%)"}, "loss_by_H₂O": {"equation": "C₆H₆N* + H₂O → aniline + OH*", "doubts": ["Some of these results are doubtful; see the notes after them."], "note": "In r²SCAN+rVV10 its top is crossed far faster than this, and the rate is set by the escape of what leaves.", "vibrations": "calculated", "notes_on_the_results": {"doubts": ["The layer is crowded, in that its weakest molecule gains 1.6 eV less than a lone one in r²SCAN+rVV10. Any one molecule's loss can relieve that, so a fast loss may only thin the layer."]}}}, "SiO₂": {"form": "a layer of C₆H₆N from aniline, held by N–Si bonds, in place of some of the face's OH (aniline + OH* → C₆H₆N* + H₂O)", "molecules_in_the_cell": 5, "molecules_per_nm2": 3.4, "height_Å": 3.9, "bonds_to_the_face": {"N–Si": {"mean_Å": 1.7}}, "hydrogen_bonds": {"the face's O–H to its N": {"for_each_molecule": 0.2, "mean_Å": 1.78}, "its N–H to the face's O": {"for_each_molecule": 0.2, "mean_Å": 2.17}}, "share_of_the_face_hidden_from_above": 0.81, "widest_opening_from_above_Å": 3.2, "widest_opening_with_one_missing_Å": 4.3, "energy_of_adding_the_first_eV": {"r²SCAN+rVV10": 0.11, "rev-vdW-DF2": 0.12, "optB88-vdW": -0.07, "HSE06-D3(BJ)": -0.05, "ωB97M-V": 0.0, "spread": "0.19 eV (173%)"}, "notes_on_the_results": {"doubts": ["By r²SCAN+rVV10 this form wouldn't be taken up in 100 s at 100 Pa and then stay for a second, between 100 and 300 °C, so the layer may not form.", "At 200 °C, with the inhibitor at 100 Pa and what it gives off at 0.1 Pa, this layer's free energy is about 0.4 eV a cell above that of a layer of 1 molecule, by r²SCAN+rVV10 and a lone molecule's thermal terms. So it would fill only with more of the inhibitor, or less of that gas."]}}}, "precursor_on_a_full_layer": {"W(110)": {"cell": "1.48 nm², with 136 atoms in the slab and its layer, 2×2 k-points and a cutoff of 510 eV", "whole_molecule": {"held_by": "bonding of its Al to an inhibitor's N", "shortest_distances_Å": {"its Al to an inhibitor's N": 2.07}, "height_of_its_Al_above_the_undisturbed_layer's_highest_heavy_atom_Å": -0.4, "bader_charge_of_the_bound_molecule_e": 0.02, "binding_energy_eV": {"r²SCAN+rVV10": -1.46, "rev-vdW-DF2": -1.18, "optB88-vdW": -1.54, "spread": "0.36 eV (25%)"}, "vibrations": "estimated", "desorption": {"log10_prefactor_per_second_at_250_C": 21.1, "log10_rate_constant_per_second": {"r²SCAN+rVV10": [4.1, 7.4, 9.6], "rev-vdW-DF2": [7.4, 10.1, 11.8], "optB88-vdW": [3.1, 6.6, 8.9], "spread": [4.3, 3.5, 2.9]}}}, "fastest_reaction_by_r²SCAN+rVV10_at_250_C": {"equation": "[C₆H₅N]H* + Al(iBu)₃ → [C₆H₅N]Al(iBu)₂* + isobutane, where the inhibitor's group is in square brackets", "sort": "an attack at the inhibitor's own N–H", "lengths_at_its_top_Å": {"N–H, parting": 1.37, "Al–C, parting": 2.23, "H–C, forming": 1.44, "Al–N, forming": 1.95}, "reaction_energy_with_the_by_product_in_the_gas_eV": {"r²SCAN+rVV10": -1.39, "rev-vdW-DF2": -1.25, "optB88-vdW": -1.45, "spread": "0.20 eV (14%)"}, "desorption_barrier_of_the_by_product_eV": {"r²SCAN+rVV10": 0.55, "rev-vdW-DF2": 0.48, "optB88-vdW": 0.65, "spread": "0.17 eV (31%)"}, "vibrations": "estimated", "log10_prefactor_per_second_at_250_C": 12.5}, "other_reactions": [{"equation": "Al(iBu)₃ → Al(iBu)₂* + iBu*", "doubts": ["Some of these results are doubtful; see the notes after them."], "r²SCAN+rVV10": {"reaction_energy_eV": 1.0}, "notes_on_the_results": {"doubts": ["At 250 °C its product mostly falls back.", "Its saddle wasn't followed down to the reactants and the products."]}}, {"equation": "Al(iBu)₃ → C₁₂H₂₆Al* + H*, by C–H scission", "r²SCAN+rVV10": {"reaction_energy_eV": -0.58}}]}, "SiO₂": "It wasn't calculated, since this layer isn't shown to stay at any of these temperatures, by any of the methods."}, "precursor_on_a_layer_with_one_molecule_missing": {"W(110)": {"cell": "1.48 nm², with 123 atoms in the slab and its layer, 2×2 k-points and a cutoff of 510 eV", "not_searched": ["No further reaction was searched, since in the learned potential the precursor reacts freely with the face itself."], "whole_molecule": {"held_by": "bonding of its Al to the face's W", "shortest_distances_Å": {"its Al to the face's W": 3.02}, "height_of_its_Al_above_the_undisturbed_layer's_highest_heavy_atom_Å": 0.2, "bader_charge_of_the_bound_molecule_e": -0.2, "binding_energy_eV": {"r²SCAN+rVV10": -1.88, "rev-vdW-DF2": -1.56, "optB88-vdW": -1.82, "spread": "0.32 eV (17%)"}, "vibrations": "estimated", "desorption": {"log10_prefactor_per_second_at_250_C": 19.4, "log10_rate_constant_per_second": {"r²SCAN+rVV10": [-1.7, 2.4, 5.1], "rev-vdW-DF2": [2.2, 5.5, 7.7], "optB88-vdW": [-0.9, 3.0, 5.6], "spread": [3.9, 3.1, 2.6]}}}}, "SiO₂": "It wasn't calculated, since this layer isn't shown to stay at any of these temperatures, by any of the methods."}, "comparison": {"about": "These are calculated steps on ideal slabs, and no forecast of whether or where a film grows, even where the methods agree. A rule that we built on such steps called 22 of 50 published cases of selective deposition rightly (44%), where always saying “no selectivity” gets 25. What follows comes from the same states as the rates above. The precursor's uptake is how often an empty site gains it for at least a second. Where the bound molecule stays that long, every collision is assumed to count, less any that a calculated saddle before that state turns back. Otherwise it's the collisions times the chance of its likeliest reaction that leaves its central atom there. It has a range where a product can fall back or carry that atom off, or where the whole molecule, if it ignored its neighbours, would fill most sites but leaves within a second, as the further step that uses that state up takes a second or no time. Where r²SCAN+rVV10 has a by-product leave within that second, its calculated exit is the further step, and gives no range. By our own criterion the inhibitor stays where a lone molecule takes the layer's form within 100 s at 100 Pa, and then can't return to the gas within a second. A form that loses an H to a metal, or an acidic one to a bare metallic nitride's N or a metal's adsorbed O (whose hop to the metal is assumed), stays instead unless it's over 0.2 eV uphill in free energy, with that H adsorbed or gone as H₂ at 0.1 Pa, and always where we lack the H's energy. The layer is then taken to be complete, unless heat removes one of its molecules, or takes one over the top of a scission on a metal (other than a β hydrogen's), within a second, which may only thin it, and the precursor then has no rate. Nor has it where a form that wouldn't last crosses such a top, or loses one of two fragments other than H, sooner than it returns to the gas. Otherwise, where no form stays the surface is taken to be clean, though a few molecules may still break there, and where only another form does, whose layer wasn't calculated, the precursor has no rate. A layer is full by our own cut-off on what a further molecule gains, and a missing molecule's site is as it was before the inhibitor came. Further bonds, cross-links and reactions of a molecule's leftover ligands are left out, and only a few sorts of loss were searched. A form that has given off a by-product is assumed not to return, though on a hydroxylated oxide it might, by taking a neighbouring OH's proton.", "the_inhibitor's_fate": {"W(110)": {"note": "These leave out its decomposition, which has no calculated rate.", "r²SCAN+rVV10": ["stays unless it decomposes", "stays unless it decomposes", "stays unless it decomposes"], "rev-vdW-DF2": ["stays unless it decomposes", "stays unless it decomposes", "stays unless it decomposes"], "optB88-vdW": ["stays unless it decomposes", "stays unless it decomposes", "stays unless it decomposes"]}, "SiO₂": {"r²SCAN+rVV10": ["reacts too slowly to stay", "reacts too slowly to stay", "reacts too slowly to stay"], "rev-vdW-DF2": ["reacts too slowly to stay", "reacts too slowly to stay", "reacts too slowly to stay"], "optB88-vdW": ["reacts too slowly to stay", "reacts too slowly to stay", "reacts too slowly to stay"], "HSE06-D3(BJ)": ["reacts too slowly to stay", "reacts too slowly to stay", "reacts too slowly to stay"], "ωB97M-V": ["reacts too slowly to stay", "reacts too slowly to stay", "reacts too slowly to stay"]}}, "log10_of_the_precursor's_uptake_on_W(110)_over_that_on_SiO₂": {"without the inhibitor": {"r²SCAN+rVV10": [0.0, 0.0, 0.0], "rev-vdW-DF2": [0.0, 0.0, 0.4], "optB88-vdW": [0.0, 0.0, 0.0], "spread": [0.0, 0.0, 0.4]}}, "at_250_C": {"the inhibitor": "By r²SCAN+rVV10, on W(110) the inhibitor stays unless it decomposes, and on SiO₂ it reacts too slowly to stay. On W(110) no rate is given for the layer's loss by heat. On SiO₂ the inhibitor would react in about 10^4.9 s, so a longer dose or a slightly lower barrier would leave some of it. On SiO₂ the inhibitor's own barrier is rough, as its top is no saddle.", "without the inhibitor": "By r²SCAN+rVV10, on W(110) the precursor binds by 3.1 eV and stays, and is assumed to be taken up at every collision, which is an upper limit, as any barrier on its way in is left out. On SiO₂ the precursor is taken up by reacting (O–H* + Al(iBu)₃ → O–Al(iBu)₂* + isobutane), at about 10^4 s⁻¹. Its calculated uptake is within tenfold on the two by all 3 methods. It's over 1 s⁻¹ on both by all 3 methods."}}, "run_times": {"about": "Measured hours of all the calculations that this pair draws on, most of which other records share. A card is a GPU.", "programs": ["dft", "dft", "PET-MAD-S 1.6.0", "simple-dftd3 1.7"], "r²SCAN+rVV10": {"core_hours": 1618.11}, "rev-vdW-DF2": {"core_hours": 167.57}, "optB88-vdW": {"core_hours": 185.43}, "HSE06-D3(BJ)": {"core_hours": 17.8, "card_hours": 0.09}, "ωB97M-V": {"core_hours": 52.71, "card_hours": 0.17}, "searches, and other runs": {"core_hours": 505.59, "card_hours": 0.25}}}